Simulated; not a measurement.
{"formula": "MnB2", "space_group": "P6/mmm", "property": "dilute substitutional solute", "of": {"solute": "Al"}, "method": {"name": "r²SCAN supercell, relaxed in a fixed cell and corrected for its strain", "program": "dft", "known_error": "In pure non-magnetic metals, plain r²SCAN missed 22 measured heats of solution by 0.13 eV on average and up to 0.5, 32 changes of volume by 0.6 Å³ and up to 3.8, with transition metals' the worst, and 18 bindings with a vacancy by 0.07 eV and up to 0.2, and all three heats at saturation were 0.3 to 0.7 eV too high; no compound was checked; no magnet was checked in this functional."}, "notes": ["One atom of Al took the place of one of Mn or B in an antiferromagnetic supercell of 96 atoms that repeats every 10.0 Å, and the atoms were relaxed in the fixed cell. Each of two unlike sites was calculated.", "The remaining notes are on the crystal's structure and ground state.", "r²SCAN can give a metal moments that are too large, or that the real one lacks, and can choose the wrong order."], "values": {"replaces": "Mn", "heat_of_solution_from_its_element_eV": 0.68, "chemical_potential_of_the_replaced_atom_for_that_heat_from_its_element_eV": -0.86, "heat_of_solution_at_saturation_eV": 0.87, "change_of_volume_Å3_per_solute_atom": 2.1}, "structure": {"cell": {"a": 3.005, "c": 3.02}, "sites": [["Mn", "1a", 0, 0, 0], ["B", "2d", "1/3", "2/3", 0.5]], "relaxed_in": "r²SCAN", "starting_structure": "a measured one from the Crystallography Open Database"}, "ground_state": {"method": "r²SCAN", "program": "dft", "energy_above_hull_meV_per_atom": 3, "magnetic_order": "antiferromagnetic"}, "notes_on_the_results": {"notes": ["Its heat of solution on Mn is 0.68 eV, counted from fcc Al (space group Fm-3m). That is for the growth of the host that favours the solute most, with a chemical potential, counted from the element at 0 K, of −0.86 eV for Mn, in equilibrium with solid MnB₄ from the Materials Project and solid MnB from the Materials Project. The heat would be 3.66 eV on B, in the growth that favours each. At saturation the heat on Mn is 0.87 eV, with chemical potentials, counted from the elements at 0 K, of −0.19 eV for Al and −0.86 eV for Mn, in equilibrium with solid MnB from the Materials Project and solid Mn₃AlB₄ (structure by analogy). That heat depends on how stable solid Mn₃AlB₄ really is, for which only a predicted structure was used. The higher the heat at saturation, the less dissolves.", "With the Al on Mn, relaxing moves the nearest atoms: 12 B by under 0.01 Å. The Al stays on the site, and as nearest neighbours has 12 B at 2.30 Å. By the cell's stress and the host's bulk modulus, each atom of Al would swell the crystal by 2.1 Å³, or 27% of a mean atom's volume. The Al itself has next to no moment. The cell has a net moment of 3.45 μB.", "On B the Al would change the volume by +12.6 Å³, and has 3 B at 1.96 Å.", "No site between the atoms was calculated. Each cell was relaxed again after the Al had been pushed 0.3 Å off its place, so that no symmetry could hold it. That gained no more than 0.02 eV. A lower form may still have been missed. Zero-point motion and the entropy of vibrations are left out."]}, "run_times": {"this_property": ["Choice of a supercell: 2 s on 16 vCPUs (AMD EPYC).", "r²SCAN single point (6 atoms, 3,072 k-points, spin-polarised): 23 s on 16 vCPUs (AMD EPYC).", "r²SCAN single point, 4 runs (spin-polarised): from 23 s (6 atoms, 3,072 k-points) to 5.7 min (96 atoms, 192 k-points) on 16 vCPUs (AMD EPYC), summing to 9.0 min.", "r²SCAN relaxation in a fixed cell, 6 runs (96 atoms, 3×3×3 k-mesh, spin-polarised): from 44 s (4 steps) to 2.5 min (5 steps) on 16 vCPUs (AMD EPYC), summing to 11 min.", "Together these used 5.3 vCPU-hours.", "Its runs, timed or not, include those on the perfect crystal, but not any shared ones behind its elements' energies and its competing phases."]}}